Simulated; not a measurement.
{"formula": "BaCaV2O7", "space_group": "Pnma", "property": "elastic stiffness", "method": {"name": "r²SCAN, from the stresses under strains of about 1% with the atoms relaxed, at 0 K", "program": "dft", "known_error": "In our tests of r²SCAN on semiconductors and insulators without moments, the bulk modulus was typically 6% from the measured one (167 crystals), and the shear modulus 4%, mostly too high (57)."}, "notes": ["The constants are the independent ones, in Voigt's notation, with x along a and y in the plane of a and b.", "The first three moduli are a polycrystal's, as Hill's means of Reuss's and Voigt's bounds, and they give the sound speeds and the Debye temperature. The hydrostatic bulk modulus is a single crystal's, in the limit of zero pressure. The minimum conductivity is Cahill's estimate of what vibrations alone would carry in the same solid fully disordered, at high temperature, and isn't the crystal's.", "An elastically stable crystal can still have unstable vibrations.", "The remaining notes are on the crystal's structure and ground state.", "In our tests on thirteen oxides of pentavalent V, the gap in r²SCAN was from 13% narrower than the measured one to 30% wider, and more often wider."], "structure": {"cell": {"a": 15.481, "b": 5.786, "c": 7.418}, "sites": [["Ba", "4c", 0.2131, 0.25, 0.1376], ["Ca", "4c", 0.4463, 0.25, 0.3854], ["V", "4c", 0.1436, 0.25, 0.6615], ["V", "4c", 0.441, 0.25, 0.8051], ["O", "4c", 0.0369, 0.25, 0.559], ["O", "4c", 0.2237, 0.25, 0.5135], ["O", "4c", 0.3522, 0.25, 0.9261], ["O", "8d", 0.0587, 0.5197, 0.1596], ["O", "8d", 0.1545, 0.0164, 0.7969]], "relaxed_in": "r²SCAN", "starting_structure": "a calculated one from the Materials Project"}, "values": {"bulk_modulus_GPa": 55.0, "shear_modulus_GPa": 23.4, "young_modulus_GPa": 61.5, "poisson_ratio": 0.31, "elastically_stable": true, "elastic_constants_GPa": {"C11": 89.9, "C12": 46.8, "C13": 38.9, "C22": 110, "C23": 31.1, "C33": 72.1, "C44": 22.0, "C55": 25.0, "C66": 20.3}, "density_g_per_cm3": 3.91, "hydrostatic_bulk_modulus_GPa": 53.9, "bulk_modulus_bounds_GPa": [53.9, 56.2], "shear_modulus_bounds_GPa": [23.0, 23.8], "universal_anisotropy_index": 0.21, "bulk_over_shear_modulus": 2.35, "young_moduli_along_x_y_z_GPa": [59.6, 83.3, 53.9], "linear_compressibilities_along_x_y_z_per_TPa": [4.76, 4.42, 9.4], "longitudinal_sound_speed_km_per_s": 4.7, "transverse_sound_speed_km_per_s": 2.45, "mean_sound_speed_km_per_s": 2.74, "debye_temperature_K": 330, "minimum_lattice_thermal_conductivity_W_per_m_K": 0.87}, "ground_state": {"method": "r²SCAN", "program": "dft", "energy_above_hull_meV_per_atom": 0, "magnetic_order": "none"}, "run_times": {"this_property": ["r²SCAN relaxation in a fixed cell for the elastic constants, 7 runs (44 atoms, 36 k-points): from 26 s (2 steps) to 69 s (7 steps) on 16 vCPUs, summing to 6.5 min."]}}